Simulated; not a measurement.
{"formula": "LiErP4O12", "space_group": "C2/c", "property": "infrared spectrum", "method": {"name": "r²SCAN, from the harmonic vibrations at Γ and the Born charges", "program": "our DFT code", "known_error": "In our tests of r²SCAN on 200 measured infrared and Raman lines of 41 crystals, half of the frequencies were within 1.6% and nine in ten within 7%, soft ones worst, but no intensity was compared with a measurement; none of those tests used our PAW files with 4f in the core."}, "notes": ["By symmetry, the optical modes are 26Ag + 28Bg, seen in Raman spectra alone; and 25Au + 26Bu, seen in infrared spectra alone.", "Only a few kinds of bond are examined in naming a mode's motion, so it may also stretch others.", "The lines are at their harmonic, transverse frequencies. Stability away from Γ wasn't calculated. Intensities are areas, averaged over directions and for a mole of the formula as it's written. A relative one has the largest as 100, and is null where symmetry forbids the line. Brackets give the direction of the field that is absorbed. Only the main shares of the kinetic energy are given.", "The remaining notes are on the crystal's structure and ground state.", "Er is calculated as trivalent, with its 4f electrons held in the core, so their moment and levels are left out. Its PAW file is pslibrary's, regenerated with an added f projector that was set by agreement with VASP.", "The gap in r²SCAN is usually too narrow, but the 4f levels that are left out, above all Pr's and Tb's, can really lie inside a wide gap, and make the real one narrower still."], "caution": "Some of these results are doubtful; see the notes after them.", "values": {"infrared_active_lines": 51, "strongest_line_cm-1": 1038, "its_intensity_km_per_mol": 2860, "total_intensity_km_per_mol": 13243, "highest_polar_longitudinal_frequency_cm-1": 1340, "lines": [{"frequency_cm-1": 72, "symmetry": "Bg", "relative_intensity": null, "raman_active": true, "kinetic_energy": "Er 64%, O 25%"}, {"frequency_cm-1": 77, "symmetry": "Ag", "relative_intensity": null, "raman_active": true, "kinetic_energy": "Er 44%, O 36%, P 20%"}, {"frequency_cm-1": 96, "symmetry": "Bg", "relative_intensity": null, "raman_active": true, "kinetic_energy": "O 64%, P 26%"}, {"frequency_cm-1": 101, "symmetry": "Bu (⊥ b)", "relative_intensity": 0, "raman_active": false, "kinetic_energy": "O 76%"}, {"frequency_cm-1": 112, "symmetry": "Bg", "relative_intensity": null, "raman_active": true, "kinetic_energy": "Er 58%, O 36%"}, {"frequency_cm-1": 120, "symmetry": "Ag", "relative_intensity": null, "raman_active": true, "kinetic_energy": "Er 44%, O 40%, P 15%"}, {"frequency_cm-1": 125, "symmetry": "Ag", "relative_intensity": null, "raman_active": true, "kinetic_energy": "O 69%, P 26%"}, {"frequency_cm-1": 126, "symmetry": "Bg", "relative_intensity": null, "raman_active": true, "kinetic_energy": "O 84%"}, {"frequency_cm-1": 127, "symmetry": "Au (∥ b)", "relative_intensity": 3, "raman_active": false, "kinetic_energy": "Er 42%, O 40%, P 18%"}, {"frequency_cm-1": 134, "symmetry": "Bu (⊥ b)", "relative_intensity": 2, "raman_active": false, "kinetic_energy": "O 73%"}, {"frequency_cm-1": 136, "symmetry": "Bg", "relative_intensity": null, "raman_active": true, "kinetic_energy": "O 58%, P 28%"}, {"frequency_cm-1": 144, "symmetry": "Au (∥ b)", "relative_intensity": 2, "raman_active": false, "kinetic_energy": "O 59%, Er 21%, P 20%"}, {"frequency_cm-1": 150, "symmetry": "Bu (⊥ b)", "relative_intensity": 0, "raman_active": false, "kinetic_energy": "O 70%, P 19%"}, {"frequency_cm-1": 152, "symmetry": "Ag", "relative_intensity": null, "raman_active": true, "kinetic_energy": "O 78%, P 21%"}, {"frequency_cm-1": 161, "symmetry": "Bu (⊥ b)", "relative_intensity": 5, "raman_active": false, "kinetic_energy": "Er 50%, O 31%, P 17%"}, {"frequency_cm-1": 163, "symmetry": "Bg", "relative_intensity": null, "raman_active": true, "kinetic_energy": "O 58%, P 24%, Er 15%"}, {"frequency_cm-1": 172, "symmetry": "Au (∥ b)", "relative_intensity": 0, "raman_active": false, "kinetic_energy": "O 72%, P 27%"}, {"frequency_cm-1": 175, "symmetry": "Bu (⊥ b)", "relative_intensity": 2, "raman_active": false, "kinetic_energy": "O 43%, Er 40%"}, {"frequency_cm-1": 185, "symmetry": "Bg", "relative_intensity": null, "raman_active": true, "kinetic_energy": "O 59%, P 22%, Er 18%"}, {"frequency_cm-1": 189, "symmetry": "Au (∥ b)", "relative_intensity": 0, "raman_active": false, "kinetic_energy": "O 85%"}, {"frequency_cm-1": 198, "symmetry": "Ag", "relative_intensity": null, "raman_active": true, "kinetic_energy": "O 62%, P 35%"}, {"frequency_cm-1": 203, "symmetry": "Ag", "relative_intensity": null, "raman_active": true, "kinetic_energy": "O 84%"}, {"frequency_cm-1": 204, "symmetry": "Au (∥ b)", "relative_intensity": 0, "raman_active": false, "kinetic_energy": "O 78%, P 22%"}, {"frequency_cm-1": 206, "symmetry": "Bu (⊥ b)", "relative_intensity": 0, "raman_active": false, "kinetic_energy": "O 89%"}, {"frequency_cm-1": 220, "symmetry": "Bg", "relative_intensity": null, "raman_active": true, "kinetic_energy": "O 74%"}, {"frequency_cm-1": 229, "symmetry": "Ag", "relative_intensity": null, "raman_active": true, "kinetic_energy": "O 89%"}, {"frequency_cm-1": 232, "symmetry": "Au (∥ b)", "relative_intensity": 0, "raman_active": false, "kinetic_energy": "O 87%"}, {"frequency_cm-1": 263, "symmetry": "Bg", "relative_intensity": null, "raman_active": true, "kinetic_energy": "O 75%"}, {"frequency_cm-1": 279, "symmetry": "Bu (⊥ b)", "relative_intensity": 4, "raman_active": false, "kinetic_energy": "O 78%"}, {"frequency_cm-1": 288, "symmetry": "Ag", "relative_intensity": null, "raman_active": true, "kinetic_energy": "O 87%"}, {"frequency_cm-1": 291, "symmetry": "Au (∥ b)", "relative_intensity": 0, "raman_active": false, "kinetic_energy": "O 88%"}, {"frequency_cm-1": 307, "symmetry": "Bu (⊥ b)", "relative_intensity": 6, "raman_active": false, "kinetic_energy": "O 83%"}, {"frequency_cm-1": 311, "symmetry": "Bg", "relative_intensity": null, "raman_active": true, "kinetic_energy": "O 80%, Li 16%"}, {"frequency_cm-1": 316, "symmetry": "Bg", "relative_intensity": null, "raman_active": true, "kinetic_energy": "O 67%, Li 26%"}, {"frequency_cm-1": 320, "symmetry": "Ag", "relative_intensity": null, "raman_active": true, "kinetic_energy": "O 83%"}, {"frequency_cm-1": 327, "symmetry": "Au (∥ b)", "relative_intensity": 0, "raman_active": false, "kinetic_energy": "O 92%"}, {"frequency_cm-1": 336, "symmetry": "Bu (⊥ b)", "relative_intensity": 8, "raman_active": false, "kinetic_energy": "Li 44%, O 43%"}, {"frequency_cm-1": 339, "symmetry": "Au (∥ b)", "relative_intensity": 0, "raman_active": false, "kinetic_energy": "O 74%, Li 17%"}, {"frequency_cm-1": 340, "symmetry": "Ag", "relative_intensity": null, "raman_active": true, "kinetic_energy": "O 88%"}, {"frequency_cm-1": 346, "symmetry": "Bu (⊥ b)", "relative_intensity": 4, "raman_active": false, "kinetic_energy": "O 87%"}, {"frequency_cm-1": 359, "symmetry": "Bg", "relative_intensity": null, "raman_active": true, "kinetic_energy": "Li 46%, O 43%"}, {"frequency_cm-1": 359, "symmetry": "Au (∥ b)", "relative_intensity": 0, "raman_active": false, "kinetic_energy": "O 81%"}, {"frequency_cm-1": 387, "symmetry": "Bg", "relative_intensity": null, "raman_active": true, "kinetic_energy": "O 60%, Li 36%"}, {"frequency_cm-1": 387, "symmetry": "Ag", "relative_intensity": null, "raman_active": true, "kinetic_energy": "O 80%, P 20%"}, {"frequency_cm-1": 388, "symmetry": "Bu (⊥ b)", "relative_intensity": 5, "raman_active": false, "kinetic_energy": "Li 61%, O 36%"}, {"frequency_cm-1": 388, "symmetry": "Au (∥ b)", "relative_intensity": 0, "raman_active": false, "kinetic_energy": "O 83%"}, {"frequency_cm-1": 395, "symmetry": "Bu (⊥ b)", "relative_intensity": 5, "raman_active": false, "kinetic_energy": "O 69%, Li 17%"}, {"frequency_cm-1": 402, "symmetry": "Bg", "relative_intensity": null, "raman_active": true, "kinetic_energy": "O 71%, Li 16%"}, {"frequency_cm-1": 403, "symmetry": "Ag", "relative_intensity": null, "raman_active": true, "kinetic_energy": "O 82%, Li 16%"}, {"frequency_cm-1": 416, "symmetry": "Ag", "relative_intensity": null, "raman_active": true, "kinetic_energy": "O 68%, P 17%, Li 15%"}, {"frequency_cm-1": 426, "symmetry": "Bu (⊥ b)", "relative_intensity": 7, "raman_active": false, "kinetic_energy": "O 83%"}, {"frequency_cm-1": 433, "symmetry": "Au (∥ b)", "relative_intensity": 5, "raman_active": false, "kinetic_energy": "O 68%, P 30%"}, {"frequency_cm-1": 436, "symmetry": "Bg", "relative_intensity": null, "raman_active": true, "kinetic_energy": "O 95%"}, {"frequency_cm-1": 445, "symmetry": "Bg", "relative_intensity": null, "raman_active": true, "kinetic_energy": "O 51%, P 28%, Li 21%"}, {"frequency_cm-1": 449, "symmetry": "Ag", "relative_intensity": null, "raman_active": true, "kinetic_energy": "O 56%, Li 26%, P 18%"}, {"frequency_cm-1": 453, "symmetry": "Bu (⊥ b)", "relative_intensity": 6, "raman_active": false, "kinetic_energy": "O 57%, P 31%"}, {"frequency_cm-1": 461, "symmetry": "Au (∥ b)", "relative_intensity": 0, "raman_active": false, "kinetic_energy": "O 45%, Li 44%"}, {"frequency_cm-1": 474, "symmetry": "Au (∥ b)", "relative_intensity": 1, "raman_active": false, "kinetic_energy": "O 70%, P 29%"}, {"frequency_cm-1": 478, "symmetry": "Ag", "relative_intensity": null, "raman_active": true, "kinetic_energy": "O 60%, P 38%"}, {"frequency_cm-1": 499, "symmetry": "Bu (⊥ b)", "relative_intensity": 16, "raman_active": false, "kinetic_energy": "O 70%, P 27%"}, {"frequency_cm-1": 505, "symmetry": "Bg", "relative_intensity": null, "raman_active": true, "kinetic_energy": "O 60%, P 36%"}, {"frequency_cm-1": 505, "symmetry": "Bu (⊥ b)", "relative_intensity": 0, "raman_active": false, "kinetic_energy": "O 58%, P 35%"}, {"frequency_cm-1": 509, "symmetry": "Au (∥ b)", "relative_intensity": 44, "raman_active": false, "kinetic_energy": "O 58%, P 26%, Li 15%"}, {"frequency_cm-1": 524, "symmetry": "Ag", "relative_intensity": null, "raman_active": true, "kinetic_energy": "O 58%, P 25%, Li 17%"}, {"frequency_cm-1": 525, "symmetry": "Bg", "relative_intensity": null, "raman_active": true, "kinetic_energy": "O 91%"}, {"frequency_cm-1": 542, "symmetry": "Bu (⊥ b)", "relative_intensity": 5, "raman_active": false, "kinetic_energy": "O 87%"}, {"frequency_cm-1": 567, "symmetry": "Bg", "relative_intensity": null, "raman_active": true, "kinetic_energy": "O 65%, P 26%"}, {"frequency_cm-1": 576, "symmetry": "Au (∥ b)", "relative_intensity": 5, "raman_active": false, "kinetic_energy": "O 70%, P 30%"}, {"frequency_cm-1": 579, "symmetry": "Ag", "relative_intensity": null, "raman_active": true, "kinetic_energy": "O 71%, P 26%"}, {"frequency_cm-1": 590, "symmetry": "Ag", "relative_intensity": null, "raman_active": true, "kinetic_energy": "O 82%, P 16%"}, {"frequency_cm-1": 595, "symmetry": "Bu (⊥ b)", "relative_intensity": 0, "raman_active": false, "kinetic_energy": "O 68%, P 31%"}, {"frequency_cm-1": 597, "symmetry": "Au (∥ b)", "relative_intensity": 0, "raman_active": false, "kinetic_energy": "O 80%, P 17%"}, {"frequency_cm-1": 598, "symmetry": "Bg", "relative_intensity": null, "raman_active": true, "kinetic_energy": "O 69%, P 30%"}, {"frequency_cm-1": 682, "symmetry": "Au (∥ b)", "relative_intensity": 0, "raman_active": false, "kinetic_energy": "O 63%, P 37%"}, {"frequency_cm-1": 698, "symmetry": "Ag", "relative_intensity": null, "raman_active": true, "kinetic_energy": "O 64%, P 36%"}, {"frequency_cm-1": 720, "symmetry": "Bg", "relative_intensity": null, "raman_active": true, "kinetic_energy": "P 56%, O 43%"}, {"frequency_cm-1": 724, "symmetry": "Bu (⊥ b)", "relative_intensity": 4, "raman_active": false, "kinetic_energy": "P 53%, O 47%"}, {"frequency_cm-1": 755, "symmetry": "Bu (⊥ b)", "relative_intensity": 7, "raman_active": false, "kinetic_energy": "O 53%, P 47%"}, {"frequency_cm-1": 772, "symmetry": "Bg", "relative_intensity": null, "raman_active": true, "kinetic_energy": "O 58%, P 42%"}, {"frequency_cm-1": 797, "symmetry": "Ag", "relative_intensity": null, "raman_active": true, "kinetic_energy": "P 75%, O 25%", "motion": "stretches P–O"}, {"frequency_cm-1": 809, "symmetry": "Au (∥ b)", "relative_intensity": 2, "raman_active": false, "kinetic_energy": "P 71%, O 29%", "motion": "stretches P–O"}, {"frequency_cm-1": 918, "symmetry": "Ag", "relative_intensity": null, "raman_active": true, "kinetic_energy": "O 86%", "motion": "stretches P–O"}, {"frequency_cm-1": 918, "symmetry": "Au (∥ b)", "relative_intensity": 54, "raman_active": false, "kinetic_energy": "O 87%", "motion": "stretches P–O"}, {"frequency_cm-1": 1002, "symmetry": "Bu (⊥ b)", "relative_intensity": 8, "raman_active": false, "kinetic_energy": "O 79%, P 21%", "motion": "stretches P–O"}, {"frequency_cm-1": 1006, "symmetry": "Bg", "relative_intensity": null, "raman_active": true, "kinetic_energy": "O 79%, P 21%", "motion": "stretches P–O"}, {"frequency_cm-1": 1038, "symmetry": "Bu (⊥ b)", "relative_intensity": 100, "raman_active": false, "kinetic_energy": "O 77%, P 23%", "motion": "stretches P–O"}, {"frequency_cm-1": 1052, "symmetry": "Bg", "relative_intensity": null, "raman_active": true, "kinetic_energy": "O 73%, P 27%", "motion": "stretches P–O"}, {"frequency_cm-1": 1071, "symmetry": "Au (∥ b)", "relative_intensity": 2, "raman_active": false, "kinetic_energy": "O 95%", "motion": "stretches P–O"}, {"frequency_cm-1": 1072, "symmetry": "Ag", "relative_intensity": null, "raman_active": true, "kinetic_energy": "O 98%", "motion": "stretches P–O"}, {"frequency_cm-1": 1079, "symmetry": "Au (∥ b)", "relative_intensity": 18, "raman_active": false, "kinetic_energy": "O 74%, P 26%", "motion": "stretches P–O"}, {"frequency_cm-1": 1088, "symmetry": "Ag", "relative_intensity": null, "raman_active": true, "kinetic_energy": "O 71%, P 29%", "motion": "stretches P–O"}, {"frequency_cm-1": 1102, "symmetry": "Bg", "relative_intensity": null, "raman_active": true, "kinetic_energy": "O 78%, P 22%", "motion": "stretches P–O"}, {"frequency_cm-1": 1107, "symmetry": "Bu (⊥ b)", "relative_intensity": 4, "raman_active": false, "kinetic_energy": "O 77%, P 22%", "motion": "stretches P–O"}, {"frequency_cm-1": 1123, "symmetry": "Bu (⊥ b)", "relative_intensity": 13, "raman_active": false, "kinetic_energy": "O 79%, P 21%", "motion": "stretches P–O"}, {"frequency_cm-1": 1130, "symmetry": "Bg", "relative_intensity": null, "raman_active": true, "kinetic_energy": "O 77%, P 23%", "motion": "stretches P–O"}, {"frequency_cm-1": 1162, "symmetry": "Au (∥ b)", "relative_intensity": 0, "raman_active": false, "kinetic_energy": "O 71%, P 29%", "motion": "stretches P–O"}, {"frequency_cm-1": 1181, "symmetry": "Ag", "relative_intensity": null, "raman_active": true, "kinetic_energy": "O 69%, P 31%", "motion": "stretches P–O"}, {"frequency_cm-1": 1218, "symmetry": "Bg", "relative_intensity": null, "raman_active": true, "kinetic_energy": "O 56%, P 44%", "motion": "stretches P–O"}, {"frequency_cm-1": 1221, "symmetry": "Bu (⊥ b)", "relative_intensity": 9, "raman_active": false, "kinetic_energy": "O 56%, P 44%", "motion": "stretches P–O"}, {"frequency_cm-1": 1227, "symmetry": "Ag", "relative_intensity": null, "raman_active": true, "kinetic_energy": "O 57%, P 43%", "motion": "stretches P–O"}, {"frequency_cm-1": 1245, "symmetry": "Bu (⊥ b)", "relative_intensity": 80, "raman_active": false, "kinetic_energy": "O 54%, P 46%", "motion": "stretches P–O"}, {"frequency_cm-1": 1248, "symmetry": "Au (∥ b)", "relative_intensity": 22, "raman_active": false, "kinetic_energy": "O 55%, P 45%", "motion": "stretches P–O"}, {"frequency_cm-1": 1249, "symmetry": "Ag", "relative_intensity": null, "raman_active": true, "kinetic_energy": "O 56%, P 44%", "motion": "stretches P–O"}, {"frequency_cm-1": 1261, "symmetry": "Bg", "relative_intensity": null, "raman_active": true, "kinetic_energy": "O 54%, P 46%", "motion": "stretches P–O"}, {"frequency_cm-1": 1327, "symmetry": "Au (∥ b)", "relative_intensity": 0, "raman_active": false, "kinetic_energy": "O 57%, P 43%", "motion": "stretches P–O"}]}, "structure": {"cell": {"a": 16.163, "b": 7.006, "c": 9.51, "beta": 125.93}, "sites": [["Li", "4e", 0, 0.2075, 0.25], ["Er", "4e", 0, 0.7039, 0.25], ["P", "8f", 0.1368, 0.051, 0.6155], ["P", "8f", 0.1453, 0.352, 0.1933], ["O", "8f", 0.0645, 0.0023, 0.4265], ["O", "8f", 0.0687, 0.4198, 0.2215], ["O", "8f", 0.1122, 0.2156, 0.6838], ["O", "8f", 0.1274, 0.3831, 0.0229], ["O", "8f", 0.1554, 0.1274, 0.2341], ["O", "8f", 0.2454, 0.076, 0.6494]], "relaxed_in": "r²SCAN", "starting_structure": "a calculated one from the Materials Project"}, "ground_state": {"method": "r²SCAN", "program": "our DFT code", "energy_above_hull_meV_per_atom": 0, "magnetic_order_without_4f_moments": "none"}, "notes_on_the_results": {"notes": ["The second strongest line, at 1245 cm⁻¹, is 80% as strong as the strongest, so a small error could make them change places.", "The Born charges, as means over directions and each element's atoms, are 1.10 for Li, 4.03 for Er, 3.64 for P and −1.64 for O. A line's dipole needn't follow from the mean Born charges, since their principal values run from −3.42 to −0.89 for O.", "The remaining notes are on the crystal's structure and ground state.", "Learned potentials relaxed some other structures of this formula and put them higher, and DFT didn't calculate them, so one may still be lower."]}, "run_times": {"this_property": ["Our DFT code, r²SCAN DFPT Γ-point phonons, permittivity and Born charges with their ground state (36 atoms, 24 k-points): 23 min on 16 vCPUs (Intel Xeon)."]}}